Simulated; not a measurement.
{"series": "Core levels after adsorption of chlorinating gases on bare C54-TiSi₂(001)", "what_changes": "the gas", "about": "These values are gathered from the members' own records, and the series may have further members that aren't given here. A pair of members is compared in the methods that have both. The methods disagree on it if two put it in opposite orders, each by more than any stated margin, and it's otherwise too close to tell if one is within that margin. Signs are counted likewise. A percentage is null where the mean size is within the margin. Agreement between methods doesn't show that they're right.", "quantities": [{"quantity": "Cl 2p3/2 binding energy from the Fermi level, in eV", "methods_and_checks": ["Plane-wave PAW DFT in VASP 6.6.1, as the difference of total energies with and without a core hole, corrected on a surface for the hole's periodic images. Each functional takes the same structure, which r²SCAN+rVV10 in our DFT code relaxed, mostly from a learned potential's proposal. Each element's binding energies are tied to one measured line, so the functionals' agreement on their size shows little, and it's their changes between members that test them. The runs have a frozen core, and on our test molecules r²SCAN's 2p shifts of Al, Si, P and S were on average 6 to 7% larger than all-electron PySCF's, by up to 0.6 eV, and some metals' were off by as large a share or more. A small shift whose initial- and final-state parts nearly cancel can be off by a larger one. A member with unlike atoms of an element gives the sort that its note names. Unless the quantity names an element, that atom can be of another element from one member to the next, as the one that binds comes first. Outside metals each face has its own zero, its vacuum level, so a change of binding energy between faces includes that of their potentials, and spectra wouldn't show it as it stands. Members can differ in their site and coverage, and their own records have the known errors."], "members": [{"member": "HCl", "note": "2p3/2 of Cl in HCl, bonded to H, and to Ti of the surface; its sort is unchecked against measurements", "r²SCAN": 201.16, "RPBE": 201.04, "PBEsol": 201.05}, {"member": "BCl3", "note": "2p3/2 of Cl in BCl3, bonded to B, and to Ti of the surface; its sort is unchecked against measurements", "r²SCAN": 199.98, "RPBE": 199.94, "PBEsol": 199.98}], "agreement": {"margin": 0.1, "all methods": {"on_each_member's_sign": {"agree": 2, "disagree": 0}, "on_each_pair's_order": {"agree": 1, "disagree": 0}}, "RPBE against r²SCAN": {"on_each_member's_sign": {"agree": 2, "disagree": 0}, "on_each_pair's_order": {"agree": 1, "disagree": 0}, "mean_difference": -0.08, "mean_absolute_difference_as_percent_of_the_mean_size": 0.0, "mean_absolute_difference_in_changes_between_members_as_percent_of_their_mean_size": 6.8}, "PBEsol against r²SCAN": {"on_each_member's_sign": {"agree": 2, "disagree": 0}, "on_each_pair's_order": {"agree": 1, "disagree": 0}, "mean_difference": -0.055, "mean_absolute_difference_as_percent_of_the_mean_size": 0.0, "mean_absolute_difference_in_changes_between_members_as_percent_of_their_mean_size": 9.3}}}, {"quantity": "shift of the named atom's line from the free molecule's, in eV", "methods_and_checks": ["Plane-wave PAW DFT in VASP 6.6.1, as the difference of total energies with and without a core hole, corrected on a surface for the hole's periodic images. Each functional takes the same structure, which r²SCAN+rVV10 in our DFT code relaxed, mostly from a learned potential's proposal. Each element's binding energies are tied to one measured line, so the functionals' agreement on their size shows little, and it's their changes between members that test them. The runs have a frozen core, and on our test molecules r²SCAN's 2p shifts of Al, Si, P and S were on average 6 to 7% larger than all-electron PySCF's, by up to 0.6 eV, and some metals' were off by as large a share or more. A small shift whose initial- and final-state parts nearly cancel can be off by a larger one. A member with unlike atoms of an element gives the sort that its note names. Unless the quantity names an element, that atom can be of another element from one member to the next, as the one that binds comes first. Outside metals each face has its own zero, its vacuum level, so a change of binding energy between faces includes that of their potentials, and spectra wouldn't show it as it stands. Members can differ in their site and coverage, and their own records have the known errors."], "members": [{"member": "HCl", "note": "2p3/2 of Cl in HCl, bonded to H, and to Ti of the surface; counted from free HCl's Cl bonded to H; its sort is unchecked against measurements", "r²SCAN": -2.47, "RPBE": -2.69, "PBEsol": -2.5}, {"member": "BCl3", "note": "1s of B in BCl3, bonded to 3 Cl, and to Si of the surface; counted from free BCl3's B bonded to 3 Cl; its sort is unchecked against measurements", "r²SCAN": -4.69, "RPBE": -4.56, "PBEsol": -4.41}], "agreement": {"margin": 0.1, "all methods": {"on_each_member's_sign": {"agree": 2, "disagree": 0}, "on_each_pair's_order": {"agree": 1, "disagree": 0}}, "RPBE against r²SCAN": {"on_each_member's_sign": {"agree": 2, "disagree": 0}, "on_each_pair's_order": {"agree": 1, "disagree": 0}, "mean_difference": -0.045, "mean_absolute_difference_as_percent_of_the_mean_size": 4.9, "mean_absolute_difference_in_changes_between_members_as_percent_of_their_mean_size": 15.8}, "PBEsol against r²SCAN": {"on_each_member's_sign": {"agree": 2, "disagree": 0}, "on_each_pair's_order": {"agree": 1, "disagree": 0}, "mean_difference": 0.125, "mean_absolute_difference_as_percent_of_the_mean_size": 4.3, "mean_absolute_difference_in_changes_between_members_as_percent_of_their_mean_size": 14.0}}}, {"quantity": "shift from the substrate's own line, of a surface atom that the species has changed, in eV", "methods_and_checks": ["Plane-wave PAW DFT in VASP 6.6.1, as the difference of total energies with and without a core hole, corrected on a surface for the hole's periodic images. Each functional takes the same structure, which r²SCAN+rVV10 in our DFT code relaxed, mostly from a learned potential's proposal. Each element's binding energies are tied to one measured line, so the functionals' agreement on their size shows little, and it's their changes between members that test them. The runs have a frozen core, and on our test molecules r²SCAN's 2p shifts of Al, Si, P and S were on average 6 to 7% larger than all-electron PySCF's, by up to 0.6 eV, and some metals' were off by as large a share or more. A small shift whose initial- and final-state parts nearly cancel can be off by a larger one. A member with unlike atoms of an element gives the sort that its note names. Unless the quantity names an element, that atom can be of another element from one member to the next, as the one that binds comes first. Outside metals each face has its own zero, its vacuum level, so a change of binding energy between faces includes that of their potentials, and spectra wouldn't show it as it stands. Members can differ in their site and coverage, and their own records have the known errors."], "members": [{"member": "HCl", "note": "2p3/2 of surface Ti bonded to 8 Si, and to Cl of the species; its sort is unchecked against measurements", "r²SCAN": 0.53, "RPBE": 0.49, "PBEsol": 0.49}, {"member": "BCl3", "note": "2p3/2 of surface Ti bonded to 8 Si, and to Cl of the species; its sort is unchecked against measurements", "r²SCAN": 0.67, "RPBE": 0.61, "PBEsol": 0.61}], "agreement": {"margin": 0.1, "all methods": {"on_each_member's_sign": {"agree": 2, "disagree": 0}, "on_each_pair's_order": {"agree": 1, "disagree": 0}}, "RPBE against r²SCAN": {"on_each_member's_sign": {"agree": 2, "disagree": 0}, "on_each_pair's_order": {"agree": 1, "disagree": 0}, "mean_difference": -0.05, "mean_absolute_difference_as_percent_of_the_mean_size": 8.3, "mean_absolute_difference_in_changes_between_members_as_percent_of_their_mean_size": 14.3}, "PBEsol against r²SCAN": {"on_each_member's_sign": {"agree": 2, "disagree": 0}, "on_each_pair's_order": {"agree": 1, "disagree": 0}, "mean_difference": -0.05, "mean_absolute_difference_as_percent_of_the_mean_size": 8.3, "mean_absolute_difference_in_changes_between_members_as_percent_of_their_mean_size": 14.3}}}]}